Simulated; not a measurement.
{"formula": "BaSm2PtO5", "space_group": "P4/mbm", "property": "point defect", "of": {"defect": "interstitial O"}, "method": {"name": "HSE06 supercell at one k-point, with the atoms held where r²SCAN left them after a search in PBEsol, and corrected for its size", "program": "VASP 6.6.1, with our DFT code for the band gap and the permittivities, and pydefect 0.10.1 for the correction"}, "notes": ["Charges from 0 to −2 were calculated, in a supercell of 72 atoms whose images lie 11.1 Å apart. There, at one mean-value k-point, away from Γ, VASP relaxed nine defect structures with PBEsol, and then, with r²SCAN, the best at each charge that the defect held. A relaxation stops, often at its first step in the second functional, once it is predicted to gain under 4 meV more in the first or 8 meV in the second, and that gain is counted. One that runs out of steps may have up to 50 meV left. The size correction (after Kumagai and Oba) uses a static permittivity of 23 to 24 by axis.", "Each charge's spin was chosen at a k-point that splits degenerate levels, and in PBEsol unless another came close there, so a higher one may be the true one. Only its likeliest places were calculated, so a lower one may have been missed. Only the nearest neighbours are listed, so longer bonds may be left out.", "In such a compound of Pt, HSE06's gap may be too wide as well as too narrow, and the levels' depths err with it.", "The remaining notes are on the crystal's structure and ground state.", "Sm is calculated as trivalent, with its 4f electrons held in the core, so their moment and levels are left out. Its PAW file is pslibrary's, regenerated with an added f projector that was set by agreement with VASP.", "Sm's empty 4f level may really lie below the conduction band, and narrow the gap.", "The gap in r²SCAN is usually too narrow, unless a real 4f level lies inside it.", "With spin–orbit coupling a gap in r²SCAN is usually too narrow, so it needn't be nearer the real one than the gap without.", "The ground state's values with spin–orbit coupling are our DFT code's without it, plus the changes that VASP finds in r²SCAN, since our DFT code can't add it with our PAW files that hold 4f electrons in the core."], "caution": "Some of these results are doubtful; see the notes after them.", "structure": {"cell": {"a": 6.683, "c": 5.915}, "sites": [["Ba", "2a", 0, 0, 0], ["Sm", "4h", 0.1734, 0.6734, 0.5], ["Pt", "2d", 0, 0.5, 0], ["O", "2b", 0, 0, 0.5], ["O", "8k", 0.3603, 0.8603, 0.256]], "relaxed_in": "r²SCAN", "starting_structure": "a measured one from the Crystallography Open Database"}, "values": {"host_band_gap_eV": 3.9, "stable_charges": [0, -1, -2], "further_charges_may_be_stable": true, "transition_levels": [{"charges": "0/-1", "above_valence_band_eV": 1.38, "below_conduction_band_eV": 2.52}, {"charges": "-1/-2", "above_valence_band_eV": 2.53, "below_conduction_band_eV": 1.37}]}, "ground_state": {"method": "r²SCAN", "program": "our DFT code", "energy_above_hull_meV_per_atom": 0, "magnetic_order_without_4f_moments": "none"}, "notes_on_the_results": {"notes": ["VASP then ran HSE06 on three of the defect's structures and on the perfect cell, with the atoms held. Those are the states that were stable in r²SCAN or might become so, and the hybrid hasn't tested any other charge. The valence-band top is the perfect cell's highest level, moved by r²SCAN's step from its k-point to the true top, and the gap of 3.9 eV is HSE06's by our DFT code. These values leave out spin–orbit coupling, which narrows the ground state's gap by 0.14 eV. The 4f electrons of Sm are held in the core, so any band edge, level or trapping that they would bring is left out.", "As the Fermi level rises through the gap, the defect's charge goes from 0 to −1, then −2. (0/−1) lies 1.38 eV above the valence-band top and 2.52 eV below the conduction-band bottom. (−1/−2) lies 2.53 eV above the valence-band top and 1.37 eV below the conduction-band bottom. No positive state was found to be stable in the gap.", "Counting from the valence-band top, the study from r²SCAN's energies, in the same gap, has (0/−1) at 1.50 eV; (−1/−2) at 2.66 eV.", "At a charge of −2, it has 1 Pt at 2.24 Å, 2 Ba at 2.49 Å, 2 O at 2.50 Å and 2 Sm at 2.52 to 2.61 Å. At a charge of −1, with one unpaired electron and 85% of the atoms' spin on one O and one Pt, it has 1 Pt at 2.06 Å, 1 O at 2.49 Å, 2 Ba at 2.54 Å and 2 Sm at 2.60 to 2.79 Å. At a charge of 0, it has 1 Pt at 1.90 Å, 2 Ba at 2.58 Å and 1 Sm at 2.74 Å.", "At a charge of 0, HSE06 leaves a force of 0.8 eV/Å, net of any in the perfect cell, on an atom, so that state might gain up to some tenths of an eV by relaxing.", "No run was made at a positive charge, since the search stops where PBEsol shows no level of the defect's own for more holes, so such a state isn't ruled out.", "The remaining notes are on the crystal's structure and ground state.", "The ground state's band edges weren't searched for again with spin–orbit coupling, so its gap with that may be too wide."], "on_the_method": {"known_error": "This sort of defect wasn't checked systematically, but donors' levels deeper than 0.1 eV were 0.3 eV from measured ones on average, and anion vacancies' 0.5 eV."}}, "run_times": {"this_property": ["Our DFT code, r²SCAN single point (18 atoms, 36 k-points): 8 s on 4 vCPUs (AMD EPYC).", "Our DFT code, HSE06 single point with band energies (18 atoms, 36 k-points, bands at 3 k-points): 2.1 min on 16 vCPUs (AMD EPYC).", "Our DFT code, r²SCAN single point with band energies (18 atoms, 5×5×5 k-mesh, bands at 4 k-points): 15 s on 4 vCPUs (AMD EPYC).", "Our DFT code, r²SCAN DFPT Γ-point phonons, permittivity and Born charges with their ground state (18 atoms, 36 k-points, 128-point k-mesh for the field's response in a reduced basis): 4.1 min on 16 vCPUs (AMD EPYC).", "pydefect, finite-size charge corrections, 8 runs: 2 s each on 4 vCPUs (Intel Xeon), summing to 16 s.", "Its runs, timed or not, include those on the perfect crystal, and the semilocal search for the defect's structures."]}}